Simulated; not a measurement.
{"formula": "Ho3WB7", "space_group": "Cmcm", "property": "relaxed structure and formation energy", "method": {"name": "r²SCAN", "program": "our DFT code", "known_error": "On compounds of trivalent lanthanides with 4f in the core in our tests, it missed measured volumes by 1.5% and five formation enthalpies by 0.1 eV per atom on average. Its competing phases and elements may have used one too. Put on one zero, their energies agreed within 0.13 meV per atom in nine of ten, but about one magnetic run in fifty ended in another state."}, "notes": ["A learned potential took the relaxation's first steps, and DFT finished it. No distortion of lower symmetry was looked for, except any that an order of spins or orbitals brings, so the crystal may be unstable against one.", "The values with spin–orbit coupling rest on a further run, with no atom moved. All the others leave it out. The coupling's change in the states at the Fermi level is from a coarse mesh of k-points, which in our tests left it up to 0.06 per eV per atom off.", "The hull is built from a list of measured and predicted phases of these elements, in the same method. Most of those were relaxed by a learned potential and then loosely by DFT, which in a few left the potential's cell as it was.", "The states at the Fermi level are averaged over about 0.1 eV.", "A label such as Ho1 counts that element's sites, in the structure's order.", "Our list of phases has no other structure of this formula, so none was compared.", "Ho is calculated as trivalent, with its 4f electrons held in the core, so their moment and levels are left out. Its PAW file is pslibrary's, regenerated with an added f projector that was set by agreement with VASP.", "Holding 4f in the core leaves false steps in formation energy from one lanthanide to the next. The energy above the hull mostly cancels these steps. A frozen 4f shell overstates the lanthanides' contraction. In our r²SCAN tests against measured cells, insulators' volumes were typically 2% too large with Pr or Nd and 1 to 2% too small with Dy to Tm, against 0.5% too large with Y, La or Lu.", "Its values with spin–orbit coupling are our DFT code's without it, plus the changes that VASP finds in r²SCAN, since our DFT code can't add it with our PAW files that hold 4f electrons in the core."], "structure": {"cell": {"a": 3.447, "b": 15.884, "c": 9.436}, "sites": [["Ho", "4c", 0, 0.244, 0.25], ["Ho", "8f", 0, 0.1068, 0.56], ["W", "4c", 0, 0.0534, 0.25], ["B", "4c", 0, 0.4549, 0.25], ["B", "8f", 0, 0.2723, 0.5337], ["B", "8f", 0, 0.3652, 0.6472], ["B", "8f", 0, 0.4806, 0.5919]], "relaxed_in": "r²SCAN", "before_relaxation": {"source": "a calculated one from the Materials Project", "space_group": "Cmcm", "cell": {"a": 3.459, "b": 15.939, "c": 9.46}, "sites": [["Ho", "4c", 0, 0.2435, 0.25], ["Ho", "8f", 0, 0.107, 0.56], ["W", "4c", 0, 0.0529, 0.25], ["B", "4c", 0, 0.4548, 0.25], ["B", "8f", 0, 0.2726, 0.5326], ["B", "8f", 0, 0.3654, 0.6467], ["B", "8f", 0, 0.4807, 0.5917]]}}, "values": {"formation_energy_eV_per_atom": -0.683, "energy_above_hull_meV_per_atom": 0, "band_gap_eV": 0.0, "states_at_fermi_level_per_eV_per_atom": 0.12, "unenhanced_sommerfeld_coefficient_mJ_per_K2_per_mol_of_atoms": 0.27, "density_g_per_cm3": 9.7, "volume_Å3_per_atom": 11.74, "magnetic_order_without_4f_moments": "none", "formation_energy_with_spin_orbit_eV_per_atom": -0.673, "band_gap_with_spin_orbit_eV": 0.0, "states_at_fermi_level_with_spin_orbit_per_eV_per_atom": 0.12, "dimensions_of_bonding": 3, "is_polar": false, "nearest_neighbours_Å": {"B–B": 1.81, "W–B": 2.33, "Ho–B": 2.63}, "neighbours": {"Ho1": "11 B (10 at 2.63 to 2.71 and 1 at 3.35 Å), 1 W at 3.03 Å and 8 Ho (4 at 3.44, 2 at 3.45 and 2 at 3.65 Å)", "Ho2": "11 B at 2.64 to 2.73 Å, 2 W at 3.05 and 3.11 Å and 7 Ho at 3.44 to 3.65 Å", "W": "10 B (2 at 2.33, 4 at 2.34 and 4 at 2.36 Å), 5 Ho (1 at 3.03, 2 at 3.05 and 2 at 3.11 Å) and 2 W at 3.45 Å", "B1": "2 B at 1.81 Å (111° apart), 2 W at 2.33 Å and 5 Ho (4 at 2.67 and 1 at 3.35 Å)", "B2": "3 B (1 at 1.82 and 2 at 1.97 Å) and 6 Ho at 2.64 to 2.73 Å", "B3": "3 B (1 at 1.82, 1 at 1.91 and 1 at 1.94 Å), 2 W at 2.36 Å and 4 Ho (2 at 2.63 and 2 at 2.64 Å)", "B4": "3 B (1 at 1.81, 1 at 1.84 and 1 at 1.91 Å), 2 W at 2.34 Å and 4 Ho (2 at 2.64 and 2 at 2.66 Å)"}, "lowest_mixture_of_other_formulas": [{"formula": "HoB2", "space_group": "P6/mmm", "share_of_atoms": 0.545, "formation_energy_eV_per_atom": -0.689, "structure_is_from": "the Materials Project"}, {"formula": "HoWB3", "space_group": "P2_1/m", "share_of_atoms": 0.455, "formation_energy_eV_per_atom": -0.646, "structure_is_by_analogy": true}], "energy_above_that_mixture_meV_per_atom": -14}, "notes_on_the_results": {"notes": ["The formation energy is relative to hcp Ho (taken without spin, though weak 5d moments would lower it by about 20 meV per atom), bcc W and α-rhombohedral B.", "The relaxed crystal is itself among the listed phases, one from the Materials Project, and the Materials Project or the COD lists a sample in its space group.", "No lower state came from starting with parallel spins.", "It has no gap, as the valence and conduction bands overlap, by at least 0.23 eV.", "In VASP's r²SCAN it has no gap with spin–orbit coupling, as the valence and conduction bands overlap by at least 0.21 eV. Without it there is none, as they overlap by at least 0.23 eV. The two overlaps come from different k-points, so a change in them needn't all be the coupling's."]}, "run_times": {"relaxation_and_ground_state": ["The learned potential PET-OMat, first guess at the structure, which DFT may not use (22 atoms): 10 s on 4 vCPUs (AMD EPYC).", "Our DFT code, r²SCAN single point, 2 runs (22 atoms): 14 s (144 k-points, light settings) and 33 s (40 k-points, spin-polarised) on 4 vCPUs (AMD EPYC).", "Our DFT code, r²SCAN single point, 3 runs (22 atoms): from 11 s (144 k-points, spin-polarised, light settings) to 16 s (432 k-points) on 16 vCPUs (AMD EPYC), summing to 38 s.", "Our DFT code, r²SCAN relaxation (22 atoms, 192 k-points, 6 steps): 15 s on 16 vCPUs (AMD EPYC).", "Our DFT code, r²SCAN single point with band energies, 4 runs (22 atoms, 240 k-points): from 11 s (bands at 26 k-points) to 25 s (bands at 600 k-points) on 16 vCPUs (AMD EPYC), summing to 71 s."]}}